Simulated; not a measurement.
{"material": "amorphous SiO₂/largely crystalline HfO₂ with an oxide layer of 75% Al and 25% Gd", "family": "dipole layers between amorphous silica and largely crystalline hafnia", "design": {"dopant": "Al", "codopant": "Gd", "share": 25}, "added_cations_1e14_per_cm2": {"Al": 5.44, "Gd": 1.81}, "method": "Learned potentials made this structure. NEP89 quenched the two films, and PET-MAD relaxed them, and then, with every mass set to 25 u, melted the middle of the stack at 5000 K, held it at 3200 K for 4.5 ps, cooled it to 1400 K in 9 ps and then to 100 K, and relaxed it. r²SCAN in VASP at 420 eV (PAW, Γ point, dipole correction) then relaxed it for up to 12 steps, towards 0.12 eV/Å. Atoms tagged 0 stayed where the potentials put them, and those tagged 2 moved as one body. A threshold shift is the vacuum step of a blank, which is the same stack with a layer of HfO₂, less this stack's. The learned potential is poor for open 4f shells, so it melted Y in place of Gd, and only the DFT relaxation tells the two apart. There Gd is trivalent, with its 4f electrons held in the core, so their levels are left out of the gap. Our DFT code has no PAW file of Eu, Gd or Yb with 4f in the core, so VASP calculated these cells. The undoped ones are our DFT code's.", "check_against_measurements": "This method missed its check: for six elements, differences between mean shifts were 0.32 V off, where 0.25 was allowed and predicting no change gives 0.44. That supports a large change's direction, and not its size. The other quantities are unchecked. Measured with Al alone, in other stacks: +40 mV for each 10¹⁴/cm² (Suarez-Segovia et al., IEEE Electron Device Letters), and +0.12 V for 0.56 nm of its oxide (Zheng et al., IEEE Transactions on Electron Devices, 2022). Measured with Gd alone, in other stacks: about −0.35 V from a cap of unknown dose, though +0.11 V without the gate's silicon overlayer (Caraveo-Frescas et al., Applied Physics Letters, 2012).", "limits": "There is no silicon channel, gate metal or fixed charge, and the layer was put at the interface by hand. The potentials have no explicit long-range electrostatics. PET-MAD's energies favour large dipoles more than r²SCAN's do, so it probably exaggerates differences between layers. The slab's free faces can set its gap. The melt's height is fixed by an assumed volume for each oxide, which the added thickness mostly repeats.", "note": "This is one small glass. Its step scatters from glass to glass by 0.6 to 1.2 V, depending on the layer, so only the mean of many is a prediction. A state's shares are of its weight inside VASP's PAW spheres, and another division would give other shares.", "zero_of_the_shifts": "The blank only adds HfO₂ to HfO₂, which should shift nothing, yet its vacuum step lies 0.26 ± 0.05 V from that of the stack with no layer, for an unknown cause. So the zero of these shifts is unsure by about that much, and those from the blank were mostly more negative than the measured ones. This layer's mean shift is negative from the blank and positive from the stack with no layer, so the calculation doesn't show which way it moves a threshold.", "threshold_shift_of_all_cells_V": {"mean": -0.094, "standard_error": 0.076, "cells": 127, "mean_from_the_stack_with_no_layer": 0.171}, "r2SCAN": {"vacuum_step_hafnia_less_silica_eV": -1.981, "slab_gap_eV": 3.847, "highest_filled_state_shares": {"O": 0.98, "Si": 0.0, "Hf": 0.01, "Al": 0.01, "Gd": 0.0}, "lowest_empty_state_shares": {"O": 0.14, "Si": 0.0, "Hf": 0.86, "Al": 0.0, "Gd": 0.0}, "threshold_shift_V": 0.559, "largest_force_left_eV_per_angstrom": 0.1, "dopants": {"Al": {"effective_coordination_number": 3.99, "oxygen_bond_angstrom": 1.774, "share_of_its_oxygens_on_Si": 0.32, "share_of_its_oxygens_on_Hf": 0.68}, "Gd": {"effective_coordination_number": 4.78, "oxygen_bond_angstrom": 2.244, "share_of_its_oxygens_on_Si": 0.64, "share_of_its_oxygens_on_Hf": 0.45}}, "Si_O_Si_bridges": 42, "oxygens_on_one_Si": 12, "O_O_bonds": 0}, "structure_from_the_learned_potentials": {"cell_angstrom": [10.5, 10.5, 29.0], "elements": "O O Si O O O O O O Si Si O Si Si Si O O O Si O O O Si O O O Si Si O O Si O O O Si O Si O O Si O O O O O Si O Si O Si Si O O Si Si Si O O O O O Si O O O O Si Si O O O O Hf Hf O Hf O O Hf O Hf O O Hf Hf O Hf O Hf O O O O O O Hf O O O O O Hf O Hf O O Hf Hf O O Hf O O O O O O O O O Hf O O O O Hf O O Hf Hf Hf O O Hf O Hf Hf O O O O O Hf O Al O Al Al O O O O Al Gd O O O O Al Al O Gd O O", "tags": "10000100011111010100010000011110100100011101110110011100100100010010101011121212111122212122221111112211112121212221212212112212111122222222112211111111111111111111", "positions_angstrom": [[5.1, 4.693, 10.172], [2.27, 1.735, 8.506], [4.449, 5.534, 6.308], [8.019, 7.15, 5.316], [8.524, 3.012, 6.54], [10.191, 5.332, 10.514], [5.318, 6.712, 5.568], [0.569, 9.319, 8.756], [6.514, 10.289, 7.806], [2.659, 0.711, 9.69], [1.857, 9.02, 11.455], [5.715, 8.485, 9.745], [1.48, 6.508, 14.979], [8.509, 2.388, 12.747], [6.81, 8.898, 8.623], [10.412, 5.937, 15.212], [5.598, 1.404, 5.943], [8.325, 9.056, 9.253], [6.651, 0.181, 6.208], [6.735, 7.722, 7.514], [9.37, 0.597, 7.959], [4.694, 0.938, 13.309], [8.494, 4.187, 7.653], [1.124, 5.967, 8.431], [9.398, 8.479, 7.007], [2.342, 7.92, 7.285], [1.857, 1.486, 6.918], [9.904, 3.703, 10.294], [3.447, 1.562, 10.879], [4.104, 5.055, 12.632], [6.147, 0.835, 14.094], [7.057, 4.287, 8.353], [1.941, 3.711, 13.057], [2.818, 5.676, 6.214], [5.484, 4.293, 8.698], [1.847, 6.363, 13.38], [4.62, 2.615, 6.441], [8.17, 0.663, 5.771], [8.886, 5.684, 7.237], [5.168, 9.008, 11.192], [7.267, 1.332, 13.019], [6.018, 8.339, 12.363], [1.88, 10.378, 6.686], [3.521, 8.871, 11.474], [0.667, 2.794, 10.626], [1.06, 6.15, 10.105], [4.791, 5.529, 7.904], [2.467, 5.118, 12.524], [5.533, 0.12, 11.008], [1.972, 9.331, 7.92], [1.638, 6.504, 6.965], [8.684, 3.13, 11.285], [9.824, 1.391, 12.949], [5.296, 4.46, 11.727], [9.27, 1.555, 6.636], [6.573, 7.714, 5.894], [1.201, 7.717, 10.684], [0.367, 1.914, 6.359], [4.869, 4.063, 5.708], [5.479, 2.841, 11.795], [4.868, 2.918, 8.042], [9.285, 6.987, 6.354], [3.149, 9.836, 8.912], [6.492, 9.808, 14.588], [9.59, 3.572, 8.681], [6.321, 9.27, 5.421], [4.856, 1.376, 11.734], [9.541, 9.507, 8.263], [1.569, 0.026, 10.698], [3.066, 2.214, 6.121], [2.24, 5.397, 10.92], [0.346, 6.641, 5.963], [4.652, 4.585, 19.528], [8.417, 8.616, 19.873], [10.311, 8.234, 19.814], [3.139, 0.67, 22.147], [0.798, 2.667, 18.507], [8.389, 9.762, 21.668], [4.563, 9.512, 19.595], [6.638, 7.357, 23.682], [8.373, 1.302, 19.235], [8.003, 1.426, 17.194], [10.389, 5.333, 20.107], [3.682, 1.865, 18.368], [10.139, 5.918, 22.158], [3.135, 4.543, 23.632], [8.392, 3.253, 23.255], [6.543, 5.582, 19.93], [4.89, 8.504, 23.252], [6.715, 0.724, 20.099], [1.39, 7.034, 21.866], [4.888, 1.788, 21.861], [4.889, 7.036, 21.864], [3.137, 9.794, 23.615], [0.864, 10.107, 17.659], [8.636, 5.059, 19.336], [7.985, 4.637, 16.099], [1.459, 8.02, 15.509], [6.201, 8.314, 19.593], [8.143, 6.926, 18.623], [10.137, 7.356, 23.681], [3.139, 5.917, 22.158], [2.949, 8.484, 19.294], [1.637, 4.201, 19.516], [3.067, 0.49, 19.904], [4.922, 0.131, 17.974], [6.638, 5.92, 22.155], [0.812, 1.585, 16.754], [10.143, 2.103, 23.675], [8.831, 9.118, 13.317], [8.389, 8.507, 23.253], [7.518, 6.901, 14.522], [8.394, 4.512, 21.675], [1.393, 1.787, 21.856], [1.384, 9.759, 21.668], [8.275, 9.874, 18.465], [6.641, 9.799, 23.624], [3.069, 5.678, 20.052], [4.894, 9.76, 21.669], [10.144, 4.546, 23.632], [1.264, 9.538, 19.55], [3.139, 2.1, 23.682], [10.085, 0.559, 20.064], [8.02, 3.302, 18.749], [4.885, 4.51, 21.676], [4.888, 3.253, 23.256], [5.425, 2.971, 18.263], [6.64, 4.546, 23.626], [6.891, 5.008, 14.278], [8.503, 6.915, 16.456], [6.833, 3.03, 16.842], [3.259, 3.048, 20.049], [8.388, 7.036, 21.864], [10.141, 0.668, 22.148], [6.639, 2.106, 23.678], [1.389, 8.503, 23.253], [6.639, 0.671, 22.15], [3.142, 7.354, 23.684], [10.138, 9.797, 23.623], [8.39, 1.787, 21.862], [9.302, 8.606, 16.321], [2.732, 1.624, 16.686], [1.392, 3.252, 23.254], [1.389, 4.508, 21.673], [3.991, 5.074, 16.608], [6.67, 7.77, 16.898], [9.864, 4.494, 16.059], [10.129, 10.166, 13.564], [0.026, 2.994, 15.71], [2.652, 5.707, 15.751], [9.728, 5.354, 17.601], [5.429, 4.431, 15.627], [7.275, 8.482, 13.565], [6.794, 10.024, 16.805], [6.12, 1.649, 15.497], [3.169, 4.101, 17.895], [6.59, 5.138, 12.352], [4.976, 5.9, 17.909], [0.433, 9.2, 16.18], [6.277, 6.95, 18.473], [8.226, 3.545, 13.851], [1.408, 1.865, 12.296], [0.261, 0.15, 15.185], [1.138, 9.541, 12.814]]}, "structure_after_r2SCAN": {"cell_angstrom": [10.5, 10.5, 29.0], "elements": "O O Si O O O O O O Si Si O Si Si Si O O O Si O O O Si O O O Si Si O O Si O O O Si O Si O O Si O O O O O Si O Si O Si Si O O Si Si Si O O O O O Si O O O O Si Si O O O O Hf Hf O Hf O O Hf O Hf O O Hf Hf O Hf O Hf O O O O O O Hf O O O O O Hf O Hf O O Hf Hf O O Hf O O O O O O O O O Hf O O O O Hf O O Hf Hf Hf O O Hf O Hf Hf O O O O O Hf O Al O Al Al O O O O Al Gd O O O O Al Al O Gd O O", "tags": "10000100011111010100010000011110100100011101110110011100100100010010101011121212111122212122221111112211112121212221212212112212111122222222112211111111111111111111", "positions_angstrom": [[5.183, 4.698, 10.188], [2.27, 1.735, 8.506], [4.449, 5.534, 6.308], [8.019, 7.15, 5.316], [8.524, 3.012, 6.54], [10.325, 5.248, 10.558], [5.318, 6.712, 5.568], [0.569, 9.319, 8.756], [6.514, 10.289, 7.806], [2.689, 0.711, 9.694], [1.974, 8.944, 11.454], [5.737, 8.425, 9.733], [1.93, 6.484, 14.939], [8.671, 2.245, 12.692], [6.81, 8.898, 8.623], [10.854, 5.9, 15.145], [5.598, 1.404, 5.943], [8.324, 9.058, 9.254], [6.651, 0.181, 6.208], [6.735, 7.722, 7.514], [9.37, 0.597, 7.959], [4.855, 0.982, 13.316], [8.494, 4.187, 7.653], [1.124, 5.967, 8.431], [9.398, 8.479, 7.007], [2.342, 7.92, 7.285], [1.857, 1.486, 6.918], [10.011, 3.634, 10.272], [3.58, 1.511, 10.854], [4.235, 4.809, 12.614], [6.318, 0.757, 14.069], [7.057, 4.287, 8.353], [1.905, 3.817, 13.041], [2.818, 5.676, 6.214], [5.484, 4.293, 8.698], [2.23, 6.427, 13.326], [4.62, 2.615, 6.441], [8.17, 0.663, 5.771], [8.886, 5.684, 7.237], [5.264, 8.9, 11.213], [7.418, 1.219, 12.959], [6.168, 8.21, 12.34], [1.88, 10.378, 6.686], [3.629, 8.783, 11.493], [0.778, 2.714, 10.604], [1.152, 6.109, 10.097], [4.791, 5.529, 7.904], [2.639, 5.108, 12.459], [5.648, 0.007, 11.058], [1.972, 9.331, 7.92], [1.638, 6.504, 6.965], [8.81, 3.014, 11.252], [9.99, 1.275, 12.92], [5.468, 4.339, 11.704], [9.27, 1.555, 6.636], [6.573, 7.714, 5.894], [1.295, 7.674, 10.65], [0.367, 1.914, 6.359], [4.869, 4.063, 5.708], [5.711, 2.731, 11.635], [4.868, 2.918, 8.042], [9.285, 6.987, 6.354], [3.149, 9.836, 8.912], [6.594, 9.708, 14.534], [9.59, 3.572, 8.681], [6.321, 9.27, 5.421], [4.998, 1.31, 11.701], [9.541, 9.507, 8.263], [1.674, -0.015, 10.758], [3.066, 2.214, 6.121], [2.393, 5.388, 10.863], [0.346, 6.641, 5.963], [5.193, 4.454, 19.419], [8.96, 8.479, 19.748], [10.858, 8.147, 19.698], [3.692, 0.544, 22.024], [1.341, 2.56, 18.417], [8.942, 9.635, 21.545], [5.095, 9.416, 19.488], [7.19, 7.23, 23.559], [8.91, 1.188, 19.133], [8.499, 1.331, 17.084], [10.927, 5.217, 19.999], [4.186, 1.762, 18.246], [10.691, 5.791, 22.035], [3.688, 4.417, 23.509], [8.945, 3.126, 23.132], [7.078, 5.473, 19.812], [5.443, 8.378, 23.129], [7.251, 0.62, 19.986], [1.943, 6.907, 21.743], [5.44, 1.662, 21.738], [5.442, 6.909, 21.741], [3.689, 9.668, 23.492], [1.368, 10.06, 17.572], [9.181, 4.937, 19.21], [8.453, 4.573, 16.016], [1.946, 7.971, 15.527], [6.725, 8.219, 19.467], [8.675, 6.809, 18.509], [10.69, 7.229, 23.558], [3.692, 5.79, 22.035], [3.482, 8.401, 19.185], [2.179, 4.104, 19.408], [3.601, 0.386, 19.809], [5.42, 0.049, 17.885], [7.191, 5.794, 22.032], [1.316, 1.516, 16.668], [10.695, 1.977, 23.552], [8.957, 9.133, 13.401], [8.942, 8.381, 23.13], [7.863, 6.826, 14.444], [8.947, 4.386, 21.552], [1.946, 1.661, 21.733], [1.937, 9.633, 21.545], [8.824, 9.777, 18.387], [7.194, 9.673, 23.501], [3.62, 5.553, 19.951], [5.447, 9.634, 21.546], [10.696, 4.419, 23.51], [1.805, 9.448, 19.442], [3.692, 1.974, 23.559], [10.636, 0.471, 19.961], [8.525, 3.181, 18.667], [5.437, 4.383, 21.553], [5.441, 3.126, 23.134], [5.923, 2.868, 18.14], [7.192, 4.42, 23.503], [7.257, 4.932, 14.222], [8.978, 6.821, 16.328], [7.339, 2.923, 16.733], [3.802, 2.937, 19.924], [8.94, 6.91, 21.741], [10.694, 0.542, 22.026], [7.192, 1.98, 23.555], [1.942, 8.377, 23.13], [7.192, 0.544, 22.027], [3.694, 7.227, 23.561], [10.691, 9.671, 23.5], [8.943, 1.661, 21.739], [9.781, 8.51, 16.248], [3.228, 1.534, 16.56], [1.944, 3.126, 23.131], [1.942, 4.382, 21.55], [4.445, 4.998, 16.524], [7.167, 7.646, 16.818], [10.346, 4.41, 15.949], [10.33, 10.088, 13.572], [0.514, 2.909, 15.61], [3.098, 5.637, 15.67], [10.252, 5.205, 17.513], [5.854, 4.349, 15.546], [7.432, 8.395, 13.534], [7.266, 9.916, 16.712], [6.482, 1.558, 15.474], [3.655, 4.01, 17.798], [6.747, 5.028, 12.359], [5.487, 5.777, 17.818], [0.889, 9.162, 16.113], [6.797, 6.821, 18.388], [8.471, 3.386, 13.832], [1.566, 1.885, 12.361], [0.629, 0.107, 15.125], [1.264, 9.372, 12.833]]}, "run_times": ["melt and quench of 2 cells with the learned potential PET-MAD, 64 runs (164 atoms): 2,095 to 5,584 s each on 4 vCPUs (AMD EPYC, Intel Xeon).", "r²SCAN relaxation in VASP, 128 runs (164 atoms): 663 to 18,390 s each on 16 vCPUs (AMD EPYC, Intel Xeon).", "HSE06 single point in VASP, 4 runs (164 atoms): 1,049 to 1,639 s each on 16 vCPUs (AMD EPYC, Intel Xeon)."]}